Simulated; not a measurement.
{"formula": "Ba2GdRuO6", "space_group": "Fm-3m", "property": "Mössbauer parameters", "of": {"nucleus": "99Ru"}, "method": {"name": "r²SCAN", "program": "dft", "known_error": "In our tests its isomer shifts missed 11 measured ones by 0.06 mm/s on average, of a range of 1.9."}, "notes": ["The parameters are for atoms at rest. Velocities are for the γ ray of 89.4 keV. The coupling is eQVzz, for the excited level's tabulated quadrupole moment Q of +231 mb (Stone, IAEA, INDC(NDS)-0833, 2021).", "The hyperfine field rests on the calculated magnetic order, leaves out its orbital and dipolar parts, which can be as large, and isn't given as a value. In our tests on two oxides, with parallel spins, it was 0.9 and 2.9 times the measured one.", "The isomer shift is against Ru metal, from the density at the nucleus by a straight line that is fitted to the measured shifts of 11 sites. Four of those are complex ions, which we calculated in salts of our own choice. We haven't compared this nucleus's calculated couplings with measured ones.", "Spin–orbit coupling is left out, which can move the gradients at and beside Gd. In our tests it moved some heavy elements' by next to nothing, and Bi's in Bi₂Se₃ by over half.", "The gradients are those of the magnetic state, whose order, uneven filling of the orbitals or slight distortion can give a site a gradient or an asymmetry that the structure's symmetry forbids.", "The gradient at Ru depends on how its open d shell is filled, which spin–orbit coupling, left out here, can change. In our tests on four salts of Fe with nearly degenerate d orbitals, the splittings were mostly 1.6 to 3 times too large.", "The remaining notes are on the crystal's structure and ground state.", "r²SCAN can choose the wrong magnetic order, or give one to a crystal that really has none."], "caution": "The crystal's structure or ground state is in some doubt; see the notes after the results.", "structure": {"cell": {"a": 8.405}, "sites": [["Ba", "8c", 0.25, 0.25, 0.25], ["Gd", "4a", 0, 0, 0], ["Ru", "4b", 0.5, 0.5, 0.5], ["O", "24e", 0.2675, 0, 0]], "relaxed_in": "r²SCAN", "starting_structure": "a calculated one from the Materials Project"}, "values": {"sites": {"Ru": {"isomer_shift_mm_per_s": 0.09, "quadrupole_coupling_mm_per_s": 0.03, "Vzz_1e21_V_per_m2": 0.4, "asymmetry": 0.03, "Vzz_axis": "along ⟨100⟩ (towards a neighbouring O)", "contact_hyperfine_field_T": null}}}, "ground_state": {"method": "r²SCAN", "program": "dft", "energy_above_hull_meV_per_atom": 0, "magnetic_order": "antiferromagnetic"}, "notes_on_the_results": {"notes": ["At Ru the calculation gives a contact hyperfine field of size 49.1 T.", "By Löwdin's projections, Ru's d orbitals hold 5.93 electrons, and dxy + dx²−y² − (dxz + dyz)/2 − dz² is 0.00, with z along the axis of Vzz. These counts move charge from anions to cations, so they compare only between sites with like neighbours, and to about 0.03 electron. A positive imbalance makes Vzz more positive, but uneven p orbitals, which aren't counted, often outweigh it.", "The structure's symmetry would allow no gradient at Ru, but the magnetic order, or a distortion too slight to be shown, breaks that symmetry.", "The remaining notes are on the crystal's structure and ground state.", "The crystal's relaxation began in space group C2/m with 10 atoms in the primitive cell, and ended within 0.03 Å of the higher symmetry of space group Fm-3m.", "Without a U, the gap in r²SCAN of a compound with moments on an open d shell can be several times too narrow.", "The ground state leaves out spin–orbit coupling, which is strong on Ru, and can change or remove the moments, and with them the order and any gap."]}, "run_times": {"this_property": ["r²SCAN single point with electric field gradients (20 atoms, 140 k-points, spin-polarised): 44 s on 16 vCPUs (AMD EPYC).", "r²SCAN single point (20 atoms, 140 k-points, spin-polarised): 2.9 min on 16 vCPUs (Intel Xeon).", "Together these used 59 vCPU-minutes."]}}